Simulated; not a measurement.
{"property": "XPS core-level shifts at a defect", "host": "germanium", "formula": "Ge", "space_group": "Fd-3m", "defect": "As on a site of Ge next to Si on a site of Ge", "symbol": "As_Ge–Si_Ge(+1)", "charge": 1, "series": ["Core-level shifts of Si in germanium", "Core-level shifts of As in germanium", "Core-level shifts of the host's atoms around a guest on a site of Ge next to Si on a site of Ge in germanium"], "method": "Every value is calculated by DFT, and not measured, in the plane-wave PAW program VASP 6.6.1. The cell has 216 sites, on the measured lattice (at 298 K, doi:10.1107/S0021889875010965), with one mean-value k-point, a cutoff of 410 eV, a finer grid for the density than usual and the PAW files As_GW, Ge_GW and Si_GW. The Ge that gets a hole has Ge_d_GW instead, whose d shell is in the valence, both with the hole and without, but not in the relaxation or the table of atoms. The start is the lowest state of this charge in an earlier search of many sites, shapes and spins, in r²SCAN and HSE06. Its relaxation is in the meta-GGA r²SCAN, as a closed shell. That state's bonds, charges and core levels are used to choose at most three atoms, within 5.5 Å of the defect. On that structure, r²SCAN, the screened hybrid HSE06 and the GGA PBEsol give each one's binding energy as the difference of two total energies (ΔSCF), without and with a whole core hole. Its electron leaves the cell, the valence electrons relax, and the atoms and the other core electrons are held. The hole has no spin, and there is no spin–orbit coupling. Such an energy holds a constant of the PAW file, so only its shift is given, from a reference in the same supercell. Our own code aligns each cell with the perfect one by its far atoms' core levels, and takes out the potential of a charged defect's images, as Kumagai and Oba's point charges (Phys. Rev. B 89, 195205) in the crystal's calculated static permittivity. Bader charges are from critic2, with the smooth valence density summed in the whole density's basins, so they can differ from all-electron ones. The warm-ups start from neutral atoms' density, which in a charged cell draws a harmless warning from VASP's mixer (BRMIX).", "definitions": "A positive shift is to a higher binding energy. It's that between two peaks of one sample, with one Fermi level, in the limit of few defects. A defect that moves the Fermi level also moves all the peaks together, which isn't counted. A charged defect's own potential is counted, with no screening by free carriers or by a nearby defect of the other sign. The initial-state part is from the Kohn–Sham core level in the ground state, and the screening part is the rest, which is negative where the electrons screen the hole better than at the reference. The final state is the one that an SCF with a closed shell reached, and there are no satellites, widths or intensities. Few atoms lie beside a dilute defect, so a shift doesn't show that its peak could be seen. A small v is a vacancy.", "lab_check": "This method missed its lab check, whose mark was a mean miss of 25%. On 36 shifts of a host's atom with one or two known bonds changed, r²SCAN's mean miss was 0.63 eV, or 56% of the measured shifts' mean size (59% in HSE06 and 52% in PBEsol). Of the 34 that were measured at 0.3 eV or more, it gave 33 the right sign and 1 almost no shift, but it gave the smaller shift of Si–H in silicon the wrong sign. All are lines of O, C, Si, Ge or As, so no metal's line was checked, and none was measured at a lone defect in a bulk crystal. They are of the same bond at a surface, at an interface or in a film, where its strain, screening and charge differ. Our shift was too large in 13 of the 14 where our defect was charged (mostly O–H), and too small in 15 of the 22 where it was neutral. On 6 shifts between two forms of a guest, mostly in heavily doped or implanted samples, r²SCAN's mean miss was 2.55 eV (89%), with every sign right. Most of that miss is from two shifts in SiO₂ between forms of opposite charge, which it made about 2.5 times too large.", "known_error": "In our tests in r²SCAN, a cell about twice as large moved 35 shifts at 16 charged defects by a mean 0.02 eV (1.5% of their mean size) and at most 0.08, and 12 shifts at 6 neutral ones by a mean 0.04 eV (6%) and at most 0.15, at a deep defect in silicon. A cutoff of 600 eV with harder PAW files for the light elements moved 20 shifts by a mean 0.01 eV (0.7%). Like atoms' core levels in the perfect cells differ by up to 0.04 eV, and mostly by under 0.01, so a shift of under 0.1 eV means little. Searching 61 defects again, with three times the random moves, found a lower state at 7 of their 183 stable charges (4%).", "notes": ["With one k-point, atoms that should be alike beside a deep defect in silicon can differ in their places and shifts, and the most shifted of them is the one given. This host's narrow gap probably gives it the same error.", "In our tests on a few gas molecules, the frozen core of this PAW file for Si made Si 2p shifts about 10% larger than all-electron ΔSCF's in PySCF with bonds to F or Cl, and about 20% with bonds to O.", "This PAW file for As freezes the shallow 3d shell that holds the hole, which can put its shifts off, above all beside O or F. "], "lines": [{"line": "Si 2p", "atom": "Si1", "which": "the defect's own Si", "neighbours_in_r²SCAN": "3 Ge at 2.41 Å and 1 As at 2.43 Å", "Bader_charge_in_r²SCAN_e": 0.48, "against": "the line of Si_Ge(0) in the same crystal", "shift_eV": {"r²SCAN": 0.59, "HSE06": 0.61, "PBEsol": 0.53}, "agreement_between_methods": "The three methods agree on the sign. They span 0.08 eV, or 14% of their mean size.", "parts_in_r²SCAN_eV": {"initial_state": 0.6, "screening": -0.01}, "alignment_and_images_included_in_r²SCAN_eV": 0.15, "reference_sites_in_r²SCAN": [{"neighbours": "4 Ge at 2.41 Å", "Bader_charge_e": 0.35}]}, {"line": "As 3d", "atom": "As2", "which": "the defect's own As", "neighbours_in_r²SCAN": "1 Si at 2.43 Å and 3 Ge at 2.50 Å", "Bader_charge_in_r²SCAN_e": -0.57, "against": "the line of As_Ge(+1) in the same crystal", "note": "With the hole the lowest empty level lies only 0.16 eV in PBEsol above the highest filled one, at this k-point. So some charge may have fallen towards that hole, or another final state may lie close by, and this shift is less sure. With the hole in the reference the lowest empty level lies only 0.17 eV in PBEsol above the highest filled one, at this k-point. So some charge may have fallen towards that hole, or another final state may lie close by, and this shift is less sure.", "shift_eV": {"r²SCAN": 0.04, "HSE06": 0.05, "PBEsol": 0.04}, "agreement_between_methods": "The three methods agree that it's within 0.1 eV of zero. They span 0.01 eV.", "parts_in_r²SCAN_eV": {"initial_state": 0.02, "screening": 0.02}, "alignment_and_images_included_in_r²SCAN_eV": 0.0, "reference_sites_in_r²SCAN": [{"neighbours": "4 Ge at 2.49 to 2.50 Å", "Bader_charge_e": -0.42}]}, {"line": "Ge 2p", "atom": "Ge8", "which": "the Ge whose bonds the defect changes most, or one of several such, which is on or near a site of its own, 2.5 Å from the nearest part of the defect", "neighbours_in_r²SCAN": "3 Ge at 2.45 to 2.46 Å and 1 As at 2.50 Å", "Bader_charge_in_r²SCAN_e": 0.11, "against": "the line of Ge in the perfect crystal", "note": "With the hole the lowest empty level lies only 0.18 eV in PBEsol above the highest filled one, at this k-point. So some charge may have fallen towards that hole, or another final state may lie close by, and this shift is less sure.", "shift_eV": {"r²SCAN": 0.55, "HSE06": 0.58, "PBEsol": 0.5}, "agreement_between_methods": "The three methods agree on the sign. They span 0.08 eV, or 15% of their mean size.", "parts_in_r²SCAN_eV": {"initial_state": 0.54, "screening": 0.01}, "alignment_and_images_included_in_r²SCAN_eV": 0.15, "reference_sites_in_r²SCAN": [{"neighbours": "4 Ge at 2.45 Å", "Bader_charge_e": 0.0}]}], "structure_in_r²SCAN": {"shape": "One Si lies on a 4-fold site of Ge, with 3 Ge at 2.41 Å and 1 As at 2.43 Å. One As lies on a 4-fold site of Ge, with 1 Si at 2.43 Å and 3 Ge at 2.50 Å. Those two atoms are 2.43 Å apart.", "largest_force_eV_per_Å": 0.02, "triplet_above_the_closed_shell_at_this_structure_and_k_point_eV": 0.66, "nearest_and_most_shifted_atoms": {"columns": "atom, x, y and z (Å from the defect's middle), Bader charge (e), and initial-state shift (eV; As 3d, Ge 2p and Si 2p) from its own site in the perfect crystal, or for one of the defect's own atoms from its reference. The initial-state shifts of Ge are rough here, with the d shell frozen, which has moved them by up to 0.6 eV, or more than their size", "rows": ["Si1 -0.702 -0.702 0.702 +0.48 +0.60", "As2 0.702 0.702 -0.702 -0.57 +0.02", "Ge3 -2.081 -2.082 -0.716 -0.07 +0.20", "Ge4 0.717 -2.082 2.082 -0.07 +0.20", "Ge5 -2.081 0.717 2.082 -0.07 +0.20", "Ge6 2.158 2.158 0.719 +0.11 +0.61", "Ge7 2.158 -0.719 -2.158 +0.11 +0.61", "Ge8 -0.719 2.159 -2.159 +0.11 +0.61", "Ge9 -3.508 -0.697 3.509 +0.01 +0.18", "Ge10 -3.508 -3.509 0.697 +0.01 +0.18", "Ge11 -0.697 -3.509 3.509 +0.01 +0.18", "Ge12 2.128 -0.693 3.526 +0.01 +0.19", "Ge13 -3.524 -0.693 -2.128 +0.01 +0.19", "Ge14 2.128 -3.526 0.693 +0.01 +0.19", "Ge15 -3.525 2.128 0.693 +0.01 +0.19", "Ge16 -0.693 -3.525 -2.128 +0.01 +0.19", "Ge17 -2.111 0.703 -3.559 +0.00 +0.23", "Ge18 0.703 3.559 2.112 +0.00 +0.23", "Ge19 3.555 0.748 -3.555 +0.00 +0.25", "Ge20 3.555 3.555 -0.747 +0.00 +0.25", "Ge21 0.748 3.556 -3.555 +0.00 +0.25"]}, "references": {"As_Ge(+1)": "One As lies on a 4-fold site of Ge, with 4 Ge at 2.49 to 2.50 Å.", "Si_Ge(0)": "One Si lies on a 4-fold site of Ge, with 4 Ge at 2.41 Å."}, "primitive_cell_Å": ["0.0000 2.8289 -2.8289", "-2.8285 -2.8288 0.0000", "0.0000 2.8289 2.8289"], "supercell_matrix": [[3, 6, 3], [3, 0, 3], [3, 0, -3]], "nearest_image_Å": 17}, "run_times": ["r²SCAN relaxation in VASP, with core levels and a triplet's single point, 3 runs (216 atoms): 640 to 1,334 s each on 16 vCPUs (AMD EPYC).", "r²SCAN relaxation of the perfect cell in VASP, with core levels (216 atoms): 403 s on 16 vCPUs (AMD EPYC).", "r²SCAN single point in VASP, and its Bader charges in critic2, 4 runs (216 atoms): 732 to 1,067 s each on 16 vCPUs (AMD EPYC, Intel Xeon).", "r²SCAN single points without a core hole and with each, in VASP, from a semilocal warm-up, 5 runs (216 atoms): 1,184 to 2,840 s each on 16 vCPUs (AMD EPYC, Intel Xeon).", "HSE06 single point without a core hole, in VASP, from a semilocal warm-up, 6 runs (216 atoms): 1,335 to 2,775 s each on 16 vCPUs (AMD EPYC, Intel Xeon).", "HSE06 single point with a core hole, in VASP, from a semilocal warm-up, 6 runs (216 atoms): 1,423 to 2,964 s each on 16 vCPUs (AMD EPYC).", "PBEsol single points without a core hole and with each, in VASP, from a semilocal warm-up, 5 runs (216 atoms): 281 to 636 s each on 16 vCPUs (AMD EPYC).", "PBEsol single point without a core hole, in VASP, from a semilocal warm-up (216 atoms): 180 s on 16 vCPUs (AMD EPYC)."]}